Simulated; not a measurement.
{"title": "On bare wurtzite ZnO(10-10), one Zn atom takes 1 CF₃COO", "sort": "removal by an acid", "process": "A model of a step in thermal atomic layer etching. Materials and reagents are varied systematically, so this pair needn't be a known or workable etch.", "surface": "bare wurtzite ZnO(10-10). The reacting atom is one of the top Zn atoms, chosen for its low coordination. It starts with 3 O as neighbours.", "notation": "Each energy is that of its equation's right side less the left, so it's negative where energy is released. What isn't in square brackets is a gas.", "series": [{"series": "On oxides, a metal atom takes 1 CF₃COO", "what_changes": "the surface", "here": "bare wurtzite ZnO(10-10)"}, {"series": "On bare wurtzite ZnO(10-10), one Zn atom takes 1 of an anionic ligand", "what_changes": "the ligand", "here": "CF₃COO"}, {"series": "On bare wurtzite ZnO(10-10), one Zn atom takes one CF₃COO after another", "what_changes": "their number", "here": 1}], "method": {"slab": "The slab was cut from the bulk crystal, with 4 bilayers, of which the lowest 2 are held. Its back is bare and relaxed. For this record DFT relaxed all but the 64 held atoms of the slab's 128 (Zn₆₄O₆₄), in a periodic cell of 12.23 by 12.23 Å at 116° (1.34 nm²) that is 30 Å high.", "dft": "Plane-wave PAW DFT in our DFT code, with a cutoff of 570 eV (around which the plane waves fade out), the Γ point alone, Gaussian smearing of 0.02 eV and a dipole correction. Each gas is one molecule in a box, at the same cutoff. Structures were converged on r²SCAN+rVV10's own forces, to 0.03 eV/Å unless a doubt says otherwise, by our optimiser, in which a learned potential only chooses the next point. Each energy is then a single point with a search for lower electronic states, magnetic ones included. The values in HSE06-D3(BJ), rev-vdW-DF2, RPBE and ωB97M-V are such single points on r²SCAN+rVV10's structures, and not those methods' own minima or saddles. RPBE has no dispersion term, so can put a state that dispersion binds, as it does a large adsorbed molecule, far too high.", "search": "Each changed surface was searched with the potential PET-MAD-S 1.6, learned from r²SCAN without spin, with D3(BJ) added, in 432 relaxations from random starts, short hot dynamics, ligands placed anew, hops of anions and hops of protons. Only forms in which every ligand is whole and bonded to the reacting atom, and no other metal atom has moved by over 1.6 Å, were counted. Those counts include a deeper search, from new starts and with more moves of anions, for the surface with 1 CF₃COO on its Zn atom and 1 H on its O atoms. Molecules' shapes and spins were searched with the learned potential OrbMol-v2. DFT relaxed the lowest one or few of each, and its own lowest is given. A lower form may exist."}, "known_errors": ["This sort missed our check against whether acetylacetone etches oxide powders continuously, a little or not at all, which tests only an order. Over 9 cases, the energy of an atom's whole removal from one flat face in r²SCAN+rVV10 put 7 of 20 like pairs (35%) in the measured order, where the mark was 75% and chance gives 50%. So these energies alone don't tell which oxides an acid etches. No other acid was tested. Split afterwards, 4 of 6 pairs of one valence were right, but only 3 of the other 14. The likely reason is that these energies lack the entropy of the gas that is used up, and so favour a metal that takes more ligands.", "A search with twice the effort and another seed led DFT to a form of one of the changed surfaces over 0.1 eV lower in 11 of 46 repeated cases (by up to 1.33 eV). Those repeats were made without any deeper search. On halides, slabs with 1.5 to 2.1 times the atoms changed 12 cases' energies by 0.076 eV on average (2.1% of their mean size), and by at most 0.22. VASP, on the same structures and where it found the same total moments, changed 26 cases' energies by 0.035 eV on average (1.3% of their mean size), and by at most 0.18. A finer k-mesh changed 24 cases' energies by 0.007 eV on average (0.2% of their mean size), and by at most 0.08.", "With two or more ligands on the atom, one search alone can miss a far lower form. ", "Molecules and crystals passed our check of the changes between like cases, against measured or tabulated enthalpies, which include the vibrations that these energies lack. r²SCAN+rVV10's mean errors, with their shares of the enthalpies' mean size, were 0.17 eV (5%) for 19 sublimations of halides, 0.10 eV (9%) for 13 gaseous dimers and adducts, 0.31 eV (33%) for 9 gas reactions that each exchange two to four F for Cl (half of it from InF₃ alone) and 0.33 eV (35%) for 4 reactions that form gaseous acetylacetonates. In the first two groups its values mostly lie above the enthalpies. On r²SCAN+rVV10's structures the four shares were 4, 8, 50 and 52% in HSE06-D3(BJ); 11, 10, 39 and 46% in rev-vdW-DF2; 43, 42, 41 and 53% in RPBE; 4, 5, 35 and 24% in ωB97M-V.", "Energies are electronic ones, extrapolated to no smearing, with no zero-point, thermal or entropy terms and no spin–orbit coupling. They hold for this slab and coverage, and the slab's size wasn't varied for this case.", "These are differences between minima. No barrier was calculated, nor any decomposition of the ligands, and each gas is the one written molecule, though some would condense or form larger ones."], "values": [{"quantity": "energy to take up the last ligand from its acid", "definition": "[the starting surface] + CF₃COOH → [the surface with 1 CF₃COO on its Zn atom and 1 H on its O atoms]", "eV": {"r²SCAN+rVV10": -2.52, "HSE06-D3(BJ)": -2.48, "rev-vdW-DF2": -2.2, "RPBE": -1.63, "ωB97M-V": -2.56}, "agreement": "The 4 methods with dispersion agree on the sign, and span 0.36 eV, or 14% of r²SCAN+rVV10's value. RPBE, without dispersion, has the same sign as r²SCAN+rVV10."}], "states": {"about": "All of these are r²SCAN+rVV10's, unless a key names another method. An atom's number is its place in the cell, and a bonded neighbour is any atom within about 1.3 times the sum of the covalent radii. A slab's gap and edges are those of the whole thin slab at its k-points, surface states and underside included, so they aren't the material's own. The dipole is the whole cell's, and is positive where its positive end is on top. Numbers differ from state to state. Positions are those of the reacting atom, its ligands and their bonded neighbours, or of the atoms around a vacancy, with the vacuum along +z.", "each": [{"state": "the starting surface", "formula": "Zn₆₄O₆₄", "bonded_neighbours_Å": {"Zn115": "O123 1.84, O107 1.91, O110 1.91"}, "bonds_that_tie_it_to_the_surface_Å": {"Zn115": [1.84, 1.91, 1.91]}, "bader_charges_e": {"Zn115": 1.25}, "gap_eV": {"r²SCAN+rVV10": 1.26, "HSE06-D3(BJ)": 2.55}, "band_edges_from_the_vacuum_eV": {"r²SCAN+rVV10": {"highest_filled": -5.91, "lowest_empty": -4.65}, "HSE06-D3(BJ)": {"highest_filled": -6.72, "lowest_empty": -4.17}}, "dipole_e_Å": -0.02, "positions_Å": "O107 -3.77 9.94 14.35; O110 -5.47 7.20 14.35; Zn115 -3.92 8.13 14.97; O123 -2.39 7.18 15.32"}, {"state": "the surface with 1 CF₃COO on its Zn atom and 1 H on its O atoms", "formula": "Zn₆₄C₂HO₆₆F₃", "other_starts_relaxed_by_dft_lie_higher_by_eV": [0.07, 0.07, 0.45], "bonded_neighbours_Å": {"Zn115": "O107 1.92, O110 1.93, O129 1.95, O123 2.06", "H136": "O123 0.97"}, "bonds_that_tie_it_to_the_surface_Å": {"Zn115": [1.92, 1.93, 2.06]}, "ligands'_bonds_to_metal_atoms_Å": ["CF₃COO: O129–Zn115 1.95, O135–Zn116 1.99"], "rise_from_its_starting_place_Å": 0.32, "bader_charges_e": {"Zn115": 1.34, "O129": -1.25, "O135": -1.23, "sum over the ligands": -0.74}, "gap_eV": {"r²SCAN+rVV10": 1.29, "HSE06-D3(BJ)": 2.59}, "band_edges_from_the_vacuum_eV": {"r²SCAN+rVV10": {"highest_filled": -6.27, "lowest_empty": -4.98}, "HSE06-D3(BJ)": {"highest_filled": -7.13, "lowest_empty": -4.54}}, "dipole_e_Å": -0.28, "positions_Å": "O107 -3.74 9.94 14.30; O110 -5.44 7.20 14.40; Zn115 -4.16 8.35 15.29; Zn116 -2.34 10.88 15.34; O123 -2.44 7.21 15.29; O129 -4.19 8.83 17.18; C130 -3.84 9.94 17.66; C131 -4.31 10.16 19.12; F132 -5.65 10.14 19.17; F133 -3.85 9.17 19.89; F134 -3.89 11.31 19.62; O135 -3.20 10.87 17.14; H136 -2.23 7.11 16.23"}, {"state": "CF₃COOH", "formula": "C₂HO₂F₃", "bonded_neighbours_Å": {"H1": "O2 0.97"}, "bader_charges_e": {"H1": 0.61, "O8": -1.18}}]}, "run_times": ["r²SCAN+rVV10 relaxation in our DFT code, with the learned potential PET-MAD choosing the steps, 5 runs (128 to 136 atoms): 30 to 113 s each on 16 vCPUs (AMD EPYC).", "r²SCAN+rVV10 single point in our DFT code, with a search for lower electronic states, 5 runs (128 to 136 atoms): 71 to 127 s each on 16 vCPUs (AMD EPYC, Intel Xeon).", "search for low forms with the learned potential PET-MAD and D3(BJ), 3 runs (129 to 136 atoms): 796 to 2,520 s each on 16 vCPUs (AMD EPYC, Intel Xeon).", "search for low forms with the learned potential PET-MAD and D3(BJ), 2 runs (128 to 129 atoms): 1,570 to 2,413 s each on 32 vCPUs (AMD EPYC).", "rev-vdW-DF2 single point in our DFT code, with a search for lower electronic states, 2 runs (128 to 136 atoms): 40 to 89 s each on 16 vCPUs (AMD EPYC).", "RPBE single point in our DFT code, with a search for lower electronic states, 2 runs (128 to 136 atoms): 31 to 40 s each on 16 vCPUs (AMD EPYC).", "HSE06-D3(BJ) single point in our DFT code, with a search for lower electronic states, 2 runs (128 to 136 atoms): 13 to 16 s each on one H200.", "ωB97M-V single point in our DFT code, with a search for lower electronic states (128 atoms): 30 s on one H100.", "ωB97M-V single point in our DFT code, with a search for lower electronic states (136 atoms): 39 s on one H200.", "search for a molecule's low forms with the learned potential OrbMol-v2 (8 atoms): 22 s on 8 vCPUs (AMD EPYC).", "r²SCAN+rVV10 relaxation of a molecule in our DFT code, with the learned potential OrbMol-v2 choosing the steps (8 atoms): 20 s on 16 vCPUs (AMD EPYC).", "r²SCAN+rVV10 single point of a molecule in our DFT code, with a search for lower electronic states (8 atoms): 38 s on 8 vCPUs (AMD EPYC).", "rev-vdW-DF2 single point of a molecule in our DFT code, with a search for lower electronic states (8 atoms): 27 s on 8 vCPUs (AMD EPYC).", "RPBE single point of a molecule in our DFT code, with a search for lower electronic states (8 atoms): 14 s on 8 vCPUs (AMD EPYC).", "HSE06-D3(BJ) single point of a molecule in our DFT code, with a search for lower electronic states (8 atoms): 15 s on one H200.", "ωB97M-V single point of a molecule in our DFT code, with a search for lower electronic states (8 atoms): 19 s on one H200."]}